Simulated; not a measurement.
{"formula": "FePO4", "space_group": "P3_121", "property": "piezoelectric response", "method": {"name": "r²SCAN+U (U = 2.5 eV on Fe), from the Berry phases and stresses of strained cells, the Born charges and the vibrations at Γ, at 0 K, with those charges from Berry phases, and with the electronic permittivity in HSE06, in its magnetic order", "program": "dft", "known_error": "In our tests of r²SCAN on three crystals like wurtzite, d₃₃ was 2 to 20% from the measured one, and a soft crystal's coefficients, or those whose electrons' and atoms' parts largely cancel, can be much further off; none of those tests was on a magnet."}, "notes": ["Perturbation theory here doesn't take r²SCAN with spin, so the electronic permittivity, on which k² and g rest in part, is HSE06's. In our tests HSE06's electronic permittivity was 5% below the measured one in MnO, and 7 to 25% below PBEsol+U's in four oxides.", "The coefficients are the independent ones of one domain, in Voigt's notation, with x along a and y in the plane of a and b. e is for a held strain, and d for a free crystal. Both change sign in the inverted crystal.", "The remaining notes are on the crystal's structure and ground state.", "A real form can lie above another if it is made at high pressure or temperature. DFT can also misrank two forms, as r²SCAN puts rutile above anatase, and hcp Co above bcc.", "In our tests on oxides, the gap in r²SCAN with a U missed measured ones by 0.5 eV on average, and was about as often too wide as too narrow.", "r²SCAN+U can choose the wrong magnetic order, or give one to a crystal that really has none."], "caution": "The crystal's structure or ground state is in some doubt; see the notes after the results.", "values": {"largest_longitudinal_e_C_per_m2": 0.13, "largest_longitudinal_d_pC_per_N": 4.8, "largest_shear_d_pC_per_N": 9.6, "size_of_hydrostatic_d_pC_per_N": 0.0, "largest_longitudinal_g_mV_m_per_N": 85.0, "largest_thickness_coupling_k2_percent": 0.7, "largest_shear_thickness_coupling_k2_percent": 2.2, "largest_clamped_film_e31f_C_per_m2": 0.17, "largest_harvesting_figure_GPa": 0.54, "e_C_per_m2": {"e11": 0.13, "e14": 0.02}, "d_pC_per_N": {"d11": 4.8, "d14": -1.4}, "elastic_constants_GPa": {"C11": 42.5, "C12": 13.6, "C13": 14.2, "C33": 68.9, "C44": 23.3, "C14": 5.0}}, "structure": {"cell": {"a": 5.044, "c": 11.308}, "sites": [["Fe", "3a", 0.4571, 0, "1/3"], ["P", "3b", 0.455, 0, "5/6"], ["O", "6c", 0.0969, 0.6799, 0.2708], ["O", "6c", 0.1444, 0.7348, 0.7931]], "relaxed_in": "r²SCAN+U (U = 2.5 eV on Fe)", "starting_structure": "a measured one from the Crystallography Open Database"}, "ground_state": {"method": "r²SCAN+U", "program": "dft", "energy_above_hull_meV_per_atom": 16, "magnetic_order": "antiferromagnetic"}, "notes_on_the_results": {"notes": ["The longitudinal e is largest in size along a, at +0.13 C/m². Of that, −0.28 comes from the electrons with the atoms held, and +0.41 from the atoms' shifts, to which the vibration at 364 cm⁻¹ (58% O and 34% Fe, by kinetic energy) gives +0.32.", "A plate's most nearly longitudinal thickness vibration has a coupling k² of up to 0.7%, with the plate's normal along a. Along it, the static permittivity with the cell held is 6.2, and the stiffness against stretching is 43 GPa. A shear thickness vibration's k² is up to 2.2%, with the normal along (x, y, z) = (0.00, −1.00, 0.09). Its motion is along (x, y, z) = (1.00, 0.00, 0.00), with an e of 0.13 C/m² in size and a stiffness at zero field of 13.6 GPa. The static permittivity along that normal is 6.2.", "In a film that its substrate holds in the plane, the transverse coefficient e₃₁,f, which is the charge on its faces for a stretch in the plane, is up to 0.17 C/m² in size, with the film's normal along a. With that normal, e₃₁,f is −0.17 C/m² for a stretch along (x, y, z) = (0.00, 1.00, −0.01), against −0.04 for one across that. Of the −0.17, +0.37 comes from the electrons with the atoms held, and −0.54 from the atoms' shifts, to which the vibration at 364 cm⁻¹ (58% O and 34% Fe, by kinetic energy) gives −0.42. The harvesting figure e₃₁,f²/ε is up to 0.54 GPa, with the normal along a, where the film's relative permittivity is 6.3.", "In size, the largest longitudinal d is 4.8 pC/N, along a. The largest voltage coefficient g of a plate with electrodes on its faces, which is d over the free crystal's permittivity, both along its normal, is 85.0 mV m/N, along a. The largest shear coefficient of any cut is 9.6 pC/N in size, with the field along (x, y, z) = (0.00, −1.00, 0.07), and the shear in a plane that contains the field. The crystal isn't polar, so an equal pressure on all sides gives no polarisation.", "For comparison, the crystal was relaxed again and calculated wholly in PBEsol, with a U of 3.5 eV on Fe. Its volume there is 2.4% larger. Its gap on the k-mesh is then 2.35 eV. That gives a largest longitudinal e of 0.10 C/m² and d of 4.0 pC/N. That relaxation, and any run in PBEsol with phonons or Berry phases, count in this record's times, but not in its values.", "The remaining notes are on the crystal's structure and ground state.", "The crystal lies 16 meV per atom above another structure of this formula, one from the Materials Project in space group P-1."]}, "run_times": {"this_property": ["r²SCAN+U finite-difference Γ-point phonons with their ground state (36 atoms, 25 k-points, spin-polarised): 11 min on 16 vCPUs (Intel Xeon).", "r²SCAN+U single point with Berry-phase polarisation, 24 runs (36 atoms, 50 k-points, spin-polarised): 11 to 95 s each on 16 vCPUs (Intel Xeon), summing to 21 min.", "HSE06 single point (36 atoms, 9 k-points, spin-polarised): 34 s on 16 vCPUs (Intel Xeon).", "HSE06 DFPT permittivity and Born charges with their ground state (36 atoms, 9 k-points, further k-points of its own for the field's response, spin-polarised): 3.6 min on 32 vCPUs (Intel Xeon).", "PBEsol+U single point (36 atoms, 25 k-points, spin-polarised): 19 s on 4 vCPUs (AMD EPYC).", "PBEsol+U single point (36 atoms, 144 k-points, spin-polarised): 19 s on 16 vCPUs (AMD EPYC).", "PBEsol+U relaxation (36 atoms, 25 k-points, spin-polarised, 6 steps): 14 s on 16 vCPUs (AMD EPYC).", "PBEsol+U single point with band energies, 2 runs (36 atoms, 144 k-points, spin-polarised): 33 s (bands at 14 k-points) and 46 s (bands at 33 k-points) on 16 vCPUs (AMD EPYC).", "PBEsol+U DFPT Γ-point phonons, permittivity and Born charges with their ground state (36 atoms, 36 k-points, further k-points of its own for the field's response, spin-polarised): 3.6 min on 16 vCPUs (Intel Xeon).", "PBEsol+U single point with Berry-phase polarisation, 5 runs (36 atoms, 50 k-points, spin-polarised): 8 to 17 s each on 16 vCPUs (Intel Xeon), summing to 69 s.", "Together these used 12 vCPU-hours."]}}